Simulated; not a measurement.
{"formula": "CrNbO4", "space_group": "I-4m2", "property": "refractive index and optical absorption", "method": {"name": "r²SCAN+U by independent particles, moved to HSE06's gap, without excitons, local fields, phonons or spin–orbit coupling", "program": "dft", "known_error": "We have no test on magnets, and in our tests on 54 other crystals with direct gaps over 1.2 eV, it missed the refractive index measured below the gap by 3% on average."}, "notes": ["In a magnet one shift for all transitions is crude, and those within an ion's own shell, which colour many such crystals, are missing.", "The onsets share the error of HSE06's gap. In our tests on 44 magnetic insulators of 3d metals, HSE06 missed the measured gap, mostly an edge of absorption, by 0.7 eV on average, and was usually too wide.", "The remaining notes are on the crystal's structure and ground state.", "In our tests on oxides, the gap in r²SCAN with a U missed measured ones by 0.5 eV on average, and was about as often too wide as too narrow.", "r²SCAN+U can choose the wrong magnetic order, or give one to a crystal that really has none."], "caution": "The crystal's structure or ground state is in some doubt; see the notes after the results.", "values": {"refractive_index_at_long_wavelengths": 2.26, "electronic_permittivity": 5.09, "refractive_index_at_589_nm": 2.38, "birefringence_at_long_wavelengths": 0.048, "birefringence_at_589_nm": 0.008, "abbe_number": null, "onset_of_direct_absorption_at_1_per_μm_eV": 2.31, "onset_above_band_gap_eV": 0.33, "onset_of_direct_absorption_at_10_per_μm_eV": 3.74, "direct_absorption_at_589_nm_per_μm": 0, "efficiency_of_an_ideal_solar_cell_0.5_μm_thick_by_direct_absorption_percent": 10.4}, "structure": {"cell": {"a": 3.901, "c": 9.465}, "sites": [["Cr", "2a", 0, 0, 0], ["Nb", "2c", 0, 0.5, 0.25], ["O", "4e", 0, 0, 0.2115], ["O", "4f", 0, 0.5, 0.0417]], "relaxed_in": "r²SCAN+U (U = 1 eV on Cr)", "starting_structure": "a calculated one from the Materials Project"}, "ground_state": {"method": "r²SCAN+U", "program": "dft", "energy_above_hull_meV_per_atom": 66, "magnetic_order": "ferromagnetic"}, "notes_on_the_results": {"notes": ["Every transition is moved up by 1.07 eV, which makes the least direct gap 2.22 eV, as in HSE06. The band gap in HSE06 is 1.98 eV, and without a phonon or the flip of a spin nothing is absorbed between the two.", "The transition across r²SCAN+U's least direct gap, at Γ, is weak: its Kane energy 2|p|²/m is 0.26 eV, as a mean over polarisations (0.38 across c and 0.00 along c). That is summed over the 2 transitions within about 0.03 eV of the lowest. The first transition at that point whose mean Kane energy is 1 eV or more lies 1.49 eV higher.", "Some polarisation reaches 1 per μm at 2.26 eV, and at 3.76 eV all of them do, a spread of 1.49 eV. By axis, it is first reached at 2.26 eV across c and 3.76 eV along c. In between, the strongest absorption falls back to 1.2 per μm, at 3.60 eV.", "Up to 9 eV, the mean ε₂, smoothed by 0.1 eV, has peaks of 0.26 at 2.5 eV, 3.9 at 3.9 eV, 6.0 at 5.6 eV and 6.9 at 7.2 eV.", "The mean index rises by 0.0622 from 656 to 486 nm, for an Abbe number of 22.2, which doesn't count, since the crystal absorbs at or near those wavelengths.", "Sunlight (AM1.5G) offers 15.1 mA/cm² above the band gap of 1.98 eV, of which a film 500 nm thick on a mirror, with no reflection at its front, absorbs 6.8 by direct transitions. With only the radiative loss of a perfect absorber with that gap, a film's efficiency would be 10.4%.", "The remaining notes are on the crystal's structure and ground state.", "The crystal lies 66 meV per atom above another structure of this formula, one from Alexandria in space group C2/m."]}, "run_times": {"this_property": ["HSE06 single point with band energies (6 atoms, 147 k-points, bands at 5 k-points, spin-polarised): 14 s on 16 vCPUs (AMD EPYC).", "r²SCAN+U single point with independent-particle optics (6 atoms, 512 k-points, 55 bands, k·p interpolation between the k-points, spin-polarised): 26 s on 4 vCPUs (AMD EPYC).", "r²SCAN+U single point with independent-particle optics (6 atoms, 512 k-points, 1 k-point for the optics, 19 empty bands, spin-polarised): 16 s on 4 vCPUs (AMD EPYC).", "Together these used 6.5 vCPU-minutes."]}}